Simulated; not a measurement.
{"formula": "NaCeP2Se6", "space_group": "P2_1/c", "property": "a calculation that gave no result", "of": "relaxed structure and ground state", "method": {"name": "LAK", "program": "VASP 6.6.1", "in_general": "The crystal is relaxed with density functional theory in VASP, a plane-wave PAW code, using LAK, a meta-GGA functional, with spin. DFT starts from a learned potential's guess (PET-MAD or PET-OMat) where that lies near the starting structure, and from the starting structure too where the guess goes far. A few collinear magnetic orders are tried wherever a moment survives, and the relaxation keeps the starting symmetry unless such an order lowers it. All this is at 0 K, for perfectly ordered crystals, without zero-point energy, spin–orbit coupling, a Hubbard U or long-range dispersion forces. VASP gives the energies, forces and stresses, and our own optimiser moves the atoms and the cell, with the stress corrected for the finite cutoff."}, "notes": ["Its times may leave out other runs that it had begun."], "structure": {"relaxed_in": null, "starting_structure": "a measured one from the Crystallography Open Database", "before_relaxation": {"space_group": "P2_1/c", "cell": {"a": 12.142, "b": 7.698, "c": 11.74, "beta": 111.55}, "sites": [["Na", "4e", 0.1402, 0.1071, 0.3767], ["Ce", "4e", 0.3431, 0.6059, 0.5885], ["P", "4e", 0.1934, 0.6123, 0.249], ["P", "4e", 0.3186, 0.0991, 0.7478], ["Se", "4e", 0.0863, 0.5017, 0.3432], ["Se", "4e", 0.1132, 0.7015, 0.0594], ["Se", "4e", 0.2031, 0.2074, 0.1269], ["Se", "4e", 0.3101, 0.6794, 0.8541], ["Se", "4e", 0.4062, 0.1951, 0.9365], ["Se", "4e", 0.4485, 0.5257, 0.182]]}}, "notes_on_the_results": {"notes": ["The electrons settled in another state when the bands were calculated."]}, "run_times": {"this_calculation": ["The learned potential PET-MAD, first guess at the structure, which DFT may not use (40 atoms): 13 s on 4 vCPUs (Intel Xeon).", "VASP, LAK single point, 10 runs: from 12 min (40 atoms, 12 k-points, light settings) to 4.9 h (40 atoms, 12 k-points, spin-polarised, light settings) on 16 vCPUs, summing to 18 h.", "VASP, LAK single point, 3 runs (40 atoms, 24 k-points, spin-polarised): 2.1 to 5.0 h each on 32 vCPUs (AMD EPYC), summing to 9.8 h.", "The learned potential PET-OMat, finite-difference Hessian to precondition DFT's relaxation, 3 runs (40 atoms): 11 to 17 s each on 4 vCPUs, summing to 41 s.", "VASP, LAK relaxation, 4 runs (40 atoms, spin-polarised): from 2.1 h (9 k-points, 4 steps) to 7.4 h (12 k-points, 4 steps) on 32 vCPUs (AMD EPYC), summing to 18 h.", "VASP, LAK single point, unfinished (80 atoms, 6 k-points, spin-polarised, light settings): 6.0 h on 16 vCPUs (AMD EPYC).", "VASP, LAK single point with band energies, 2 runs (40 atoms, 24 k-points, spin-polarised): 5.1 h (bands at 114 k-points) and 8.6 h (bands at 131 k-points) on 32 vCPUs (AMD EPYC).", "VASP, LAK single point with band energies, unfinished (40 atoms, 24 k-points, spin-polarised): 10 h on 32 vCPUs (AMD EPYC).", "Together these used 2026 vCPU-hours."]}}